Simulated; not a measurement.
{"formula": "AgCuGeSe3", "space_group": "Cc", "property": "point defect", "of": {"defect": "Ge on Cu's site"}, "method": {"name": "HSE06 supercell at one k-point, with the atoms held where r²SCAN left them after a search in PBEsol, and corrected for its size", "program": "VASP 6.6.1, with our DFT code for the band gap and the permittivities, and pydefect 0.10.1 for the correction", "known_error": "This sort of defect wasn't checked systematically, but donors' levels deeper than 0.1 eV were 0.3 eV from measured ones on average, and anion vacancies' 0.5 eV; those tests had no host whose gap r²SCAN closes."}, "notes": ["VASP then ran HSE06 on one of the defect's structures and on the perfect cell, with the atoms held. Those are the states that were stable in r²SCAN or might become so, and the hybrid hasn't tested any other charge. The valence-band top is the perfect cell's highest level, moved by r²SCAN's step from its k-point to the true top, and the gap of 0.5 eV is HSE06's by our DFT code.", "A shallow level's depth isn't the hybrid's own, since the model takes its mass and permittivity from the study in r²SCAN.", "The remaining notes are on the crystal's structure and ground state.", "r²SCAN puts Cu's and Ag's filled d levels too high, so such a compound's gap is typically 0.6 to 1.1 eV too narrow, and can close."], "caution": "Some of these results are doubtful; see the notes after them.", "values": {"host_band_gap_eV": 0.45, "stable_charges": [1, 0], "further_charges_may_be_stable": true, "transition_levels": [{"charges": "+1/0", "above_valence_band_eV": 0.45, "below_conduction_band_eV": 0.0, "kind": "shallow donor"}]}, "structure": {"cell": {"a": 7.029, "b": 12.172, "c": 7.079, "beta": 111.36}, "sites": [["Ag", "4a", 0, 0.2505, 0], ["Cu", "4a", -0.0023, 0.0849, 0.4864], ["Ge", "4a", 0.0222, 0.417, 0.5151], ["Se", "4a", 0.3703, 0.0724, 0.6349], ["Se", "4a", 0.3823, 0.4305, 0.6252], ["Se", "4a", 0.4028, 0.2474, 0.103]], "relaxed_in": "r²SCAN", "starting_structure": "a calculated one from the Materials Project"}, "ground_state": {"method": "r²SCAN", "program": "our DFT code", "energy_above_hull_meV_per_atom": 20, "magnetic_order": "none"}, "notes_on_the_results": {"notes": ["Charges from +3 to +1 were calculated, in a supercell of 48 atoms whose images lie 10.8 Å apart. There, at one mean-value k-point, away from Γ, VASP relaxed eleven defect structures with PBEsol, and then, with r²SCAN, the best at each charge that the defect held. A relaxation stops, often at its first step in the second functional, once it is predicted to gain under 4 meV more in the first or 8 meV in the second, and that gain is counted. One that runs out of steps may have up to 50 meV left. The size correction (after Kumagai and Oba) uses a static permittivity of 12.9 to 15.9 by axis, from our DFT code's perturbation theory with r²SCAN. That functional gives this crystal a direct gap of only 0.15 eV, so the permittivity is a rough one, from a coarse k-mesh that avoids the points of high symmetry.", "As the Fermi level rises through the gap, the defect's charge goes from +1 to 0. (+1/0) is shallow: no supercell had that charge, and a hydrogen-like model with a calculated band mass of 0.15 free-electron masses binds it by under 0.01 eV. No negative state was found to be stable in the gap.", "Counting from the valence-band top, the study from r²SCAN's energies, in the same gap, has (+1/0) shallow, under 0.01 eV from the conduction-band bottom by a hydrogen-like model.", "At a charge of +1, it has 3 Se at 2.50 to 2.62 Å, 1 Ag at 2.83 Å and 1 Ge at 2.92 Å, where Cu had 4 Se at 2.39 to 2.45 Å (of which 1 Se is now 4.01 Å away), and lies 1.6 Å off the site.", "No run was made at a charge of 0, so a deeper state there isn't ruled out. No run was made at a negative charge, since the search stops where PBEsol shows no level of the defect's own for more electrons, so such a state isn't ruled out.", "With so narrow a gap in r²SCAN the bands are far from parabolic, so the band mass is rough, and so is a shallow level's depth. Only the nearest neighbours are listed, so longer bonds may be left out."]}, "run_times": {"this_property": ["Our DFT code, r²SCAN single point (12 atoms, 32 k-points): 19 s on 4 vCPUs (AMD EPYC).", "Our DFT code, HSE06 single point with band energies, 2 runs (12 atoms, 63 k-points): 5.2 min (bands at 4 k-points) and 10 min (bands at 5 k-points) on 16 vCPUs.", "Our DFT code, HSE06 single point (12 atoms, 63 k-points): 2.1 min on 16 vCPUs (AMD EPYC).", "Our DFT code, r²SCAN single point with band energies (12 atoms, 4×4×4 k-mesh, bands at 4 k-points): 10 s on 16 vCPUs (Intel Xeon).", "Our DFT code, r²SCAN DFPT permittivity and Born charges with their ground state (12 atoms, 3×3×3 k-mesh): 13 min on 4 vCPUs (AMD EPYC).", "Our DFT code, r²SCAN DFPT Γ-point phonons with their ground state (12 atoms, 3×3×3 k-mesh): 2.2 min on 4 vCPUs (AMD EPYC 9R45).", "pydefect, finite-size charge corrections, 14 runs: 2 to 3 s each on 4 vCPUs, summing to 30 s.", "Its runs, timed or not, include those on the perfect crystal, and the semilocal search for the defect's structures."]}}